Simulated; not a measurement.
{"material": "amorphous SiO₂/largely crystalline HfO₂ with an oxide layer of 75% Mo and 25% In", "family": "dipole layers between amorphous silica and largely crystalline hafnia", "design": {"dopant": "Mo", "codopant": "In", "share": 25}, "added_cations_1e14_per_cm2": {"In": 1.81, "Mo": 5.44}, "method": "Learned potentials made this structure. NEP89 quenched the two films, and PET-MAD relaxed them, and then, with every mass set to 25 u, melted the middle of the stack at 5000 K, held it at 3200 K for 4.5 ps, cooled it to 1400 K in 9 ps and then to 100 K, and relaxed it. r²SCAN at 500 eV (PAW, Γ point, dipole correction) then relaxed it for up to 12 steps, towards 0.12 eV/Å. Atoms tagged 0 stayed where the potentials put them, and those tagged 2 moved as one body. The undoped stacks' and crystalline oxides' values were calculated beforehand in the DFT code, with the same PAW files. A threshold shift is the vacuum step of a blank, which is the same stack with a layer of HfO₂, less this stack's.", "check_against_measurements": "This method missed its check: for six elements, differences between mean shifts were 0.32 V off, where 0.25 was allowed and predicting no change gives 0.44. That supports a large change's direction, and not its size. The other quantities are unchecked. No measured shift was compared for In. No measured shift was compared for Mo.", "limits": "There is no silicon channel, gate metal or fixed charge, and the layer was put at the interface by hand. The potentials have no explicit long-range electrostatics. PET-MAD's energies favour large dipoles more than r²SCAN's do, so it probably exaggerates differences between layers. The slab's free faces can set its gap. The melt's height is fixed by an assumed volume for each oxide, which the added thickness mostly repeats.", "note": "This is one small glass. Its step scatters from glass to glass by 0.6 to 1.2 V, depending on the layer, so only the mean of many is a prediction. A state's shares are as the DFT code divides it among the atoms, and another division would give other shares.", "zero_of_the_shifts": "The blank only adds HfO₂ to HfO₂, which should shift nothing, yet its vacuum step lies 0.26 ± 0.05 V from that of the stack with no layer, for an unknown cause. So the zero of these shifts is unsure by about that much, and those from the blank were mostly more negative than the measured ones.", "threshold_shift_of_all_cells_V": {"mean": -0.289, "standard_error": 0.073, "cells": 125, "mean_from_the_stack_with_no_layer": -0.028}, "r2SCAN": {"vacuum_step_hafnia_less_silica_eV": -1.352, "slab_gap_eV": 1.694, "highest_filled_state_shares": {"O": 0.95, "Si": 0.04, "Hf": 0.0, "Mo": 0.0, "In": 0.01}, "lowest_empty_state_shares": {"O": 0.41, "Si": 0.01, "Hf": 0.01, "Mo": 0.57, "In": 0.0}, "threshold_shift_V": 0.207, "largest_force_left_eV_per_angstrom": 0.083, "dopants": {"In": {"effective_coordination_number": 4.26, "oxygen_bond_angstrom": 2.081, "share_of_its_oxygens_on_Si": 0.5, "share_of_its_oxygens_on_Hf": 0.0}, "Mo": {"effective_coordination_number": 3.84, "oxygen_bond_angstrom": 1.775, "share_of_its_oxygens_on_Si": 0.09, "share_of_its_oxygens_on_Hf": 0.32}}, "Si_O_Si_bridges": 45, "oxygens_on_one_Si": 6, "O_O_bonds": 0}, "structure_from_the_learned_potentials": {"cell_angstrom": [10.5, 10.5, 30.0], "elements": "O O O O O O O O O Si O O Si Si O Si Si Si O O O O O O O Si O O O O O Si O O O O O O O O O O Si Si Si O Si O O O Si O O O Si Si O O Si Si Si O Si O Si Si O O Si O Si Si O Hf O O Hf Hf Hf O O Hf Hf O O O O Hf O O O O Hf Hf Hf Hf Hf O O O O Hf Hf O O O Hf O Hf O O O Hf Hf O O Hf O O Hf O Hf O O O Hf Hf O O O O O O Hf O O O O O O O O O O O Mo O O O O O O O Mo Mo In O Mo O In Mo O O O O O O O O O O Mo O", "tags": "01101110110101000101001000100111001000011100110111111101000100000100111121112212122111121122111111222112222212221121222222121221111122122212111111111111111111111111111111111", "positions_angstrom": [[2.528, 2.356, 7.617], [4.055, 9.123, 9.032], [1.518, 9.968, 8.987], [9.384, 2.866, 5.344], [2.8, 0.613, 12.314], [1.072, 2.318, 9.988], [0.879, 9.225, 12.483], [5.701, 1.542, 8.002], [4.161, 1.766, 10.209], [2.522, 8.688, 9.221], [9.777, 0.232, 5.614], [2.363, 8.101, 10.726], [1.121, 2.605, 8.391], [1.376, 0.203, 12.915], [4.651, 5.591, 5.075], [5.046, 5.304, 8.229], [5.757, 1.38, 6.39], [10.418, 9.789, 9.329], [10.267, 6.33, 7.43], [4.976, 1.544, 16.256], [6.161, 8.542, 7.732], [0.676, 4.146, 8.235], [6.801, 8.73, 12.796], [8.3, 8.687, 6.063], [2.06, 7.514, 8.215], [2.782, 2.344, 5.999], [5.26, 0.398, 12.17], [6.246, 7.569, 5.289], [6.214, 5.723, 7.197], [10.315, 8.429, 10.168], [0.376, 6.594, 11.737], [9.439, 5.875, 11.335], [2.756, 3.814, 5.311], [6.211, 10.37, 5.915], [6.676, 2.216, 10.41], [10.495, 1.789, 7.55], [9.468, 9.701, 8.069], [2.093, 6.323, 5.906], [4.251, 1.66, 5.776], [6.234, 8.295, 10.389], [9.826, 0.443, 10.24], [7.787, 0.735, 12.37], [6.706, 8.83, 6.235], [8.045, 3.649, 5.931], [6.554, 10.307, 12.895], [4.172, 2.887, 12.597], [3.29, 5.213, 5.893], [8.236, 6.966, 11.441], [0.394, 1.389, 12.43], [4.811, 6.611, 9.124], [4.092, 1.48, 11.83], [5.365, 3.98, 9.118], [7.448, 2.637, 15.802], [9.323, 4.819, 12.5], [1.117, 7.121, 6.944], [7.648, 2.218, 11.682], [1.428, 1.684, 5.35], [7.371, 4.934, 5.103], [9.78, 4.975, 8.196], [10.386, 1.76, 10.948], [6.162, 5.963, 5.592], [6.855, 2.518, 5.954], [9.676, 9.382, 6.498], [8.59, 4.231, 7.371], [10.389, 1.69, 5.918], [5.354, 8.146, 9.063], [3.717, 4.89, 7.423], [0.492, 8.458, 6.253], [6.743, 7.486, 11.72], [9.401, 5.323, 9.761], [5.434, 2.366, 9.38], [0.866, 8.054, 11.35], [3.581, 9.163, 24.925], [3.582, 4.436, 19.62], [8.773, 5.81, 19.091], [5.39, 4.639, 14.988], [1.832, 2.762, 24.495], [1.832, 8.011, 24.493], [0.182, 4.328, 19.544], [7.084, 6.722, 24.862], [3.622, 0.349, 21.246], [3.581, 5.347, 23.395], [5.332, 8.01, 24.494], [0.12, 2.881, 21.01], [0.264, 9.828, 17.294], [3.846, 4.342, 17.452], [7.145, 5.639, 21.231], [0.085, 0.098, 23.394], [8.961, 8.474, 19.269], [3.586, 2.938, 21.112], [0.08, 3.913, 24.919], [5.33, 9.478, 23.106], [1.864, 1.785, 20.796], [5.307, 1.868, 20.812], [5.357, 7.162, 20.795], [0.15, 9.644, 19.574], [7.067, 4.408, 19.613], [7.156, 8.158, 20.954], [0.083, 6.723, 24.861], [3.583, 1.473, 24.868], [1.832, 4.227, 23.103], [7.292, 9.592, 19.425], [3.475, 9.587, 19.619], [8.834, 9.482, 23.102], [1.834, 1.5, 22.913], [8.835, 6.752, 22.907], [8.832, 2.76, 24.488], [0.083, 9.165, 24.919], [8.842, 1.832, 20.763], [7.079, 3.911, 24.914], [5.328, 1.498, 22.907], [7.083, 1.472, 24.858], [8.893, 7.051, 20.789], [1.838, 7.019, 20.794], [5.332, 6.75, 22.91], [7.595, 7.792, 17.126], [5.33, 2.761, 24.488], [8.831, 4.23, 23.1], [8.837, 1.502, 22.906], [0.081, 5.346, 23.393], [1.834, 6.749, 22.91], [7.082, 0.095, 23.392], [0.158, 0.355, 21.253], [3.582, 3.914, 24.921], [0.007, 5.599, 21.191], [7.081, 5.347, 23.393], [3.582, 0.096, 23.399], [6.864, 4.918, 17.498], [5.379, 3.304, 19.358], [5.261, 5.837, 19.34], [3.568, 5.644, 21.287], [6.921, 0.365, 20.997], [1.835, 9.475, 23.101], [8.833, 8.013, 24.49], [0.179, 4.264, 17.402], [3.582, 6.722, 24.865], [0.082, 1.472, 24.865], [5.329, 4.228, 23.099], [1.906, 3.179, 19.262], [7.082, 9.163, 24.918], [7.082, 2.892, 21.11], [10.285, 2.983, 14.971], [4.439, 1.017, 18.931], [1.845, 5.657, 19.341], [3.338, 9.974, 17.122], [7.021, 0.979, 15.972], [10.012, 8.452, 14.967], [0.115, 8.158, 21.074], [1.945, 4.714, 15.245], [6.902, 0.305, 17.591], [2.162, 2.069, 16.586], [5.774, 6.291, 12.194], [8.783, 0.388, 15.583], [8.634, 6.421, 17.152], [5.223, 5.218, 16.685], [8.626, 4.066, 14.204], [4.847, 6.852, 16.603], [3.622, 1.143, 17.303], [1.855, 0.477, 19.247], [5.376, 4.462, 12.919], [10.359, 9.95, 15.614], [7.137, 3.226, 12.882], [10.218, 7.001, 17.178], [8.51, 5.583, 15.535], [5.351, 8.845, 19.316], [8.813, 3.316, 19.324], [8.954, 0.457, 19.318], [1.236, 0.179, 14.562], [1.846, 8.443, 19.273], [9.089, 2.679, 11.125], [6.362, 0.078, 14.516], [1.073, 3.536, 16.066], [3.585, 8.151, 21.065]]}, "structure_after_r2SCAN": {"cell_angstrom": [10.5, 10.5, 30.0], "elements": "O O O O O O O O O Si O O Si Si O Si Si Si O O O O O O O Si O O O O O Si O O O O O O O O O O Si Si Si O Si O O O Si O O O Si Si O O Si Si Si O Si O Si Si O O Si O Si Si O Hf O O Hf Hf Hf O O Hf Hf O O O O Hf O O O O Hf Hf Hf Hf Hf O O O O Hf Hf O O O Hf O Hf O O O Hf Hf O O Hf O O Hf O Hf O O O Hf Hf O O O O O O Hf O O O O O O O O O O O Mo O O O O O O O Mo Mo In O Mo O In Mo O O O O O O O O O O Mo O", "tags": "01101110110101000101001000100111001000011100110111111101000100000100111121112212122111121122111111222112222212221121222222121221111122122212111111111111111111111111111111111", "positions_angstrom": [[2.528, 2.356, 7.617], [4.052, 9.123, 9.034], [1.52, 9.953, 9.002], [9.384, 2.866, 5.344], [2.856, 0.619, 12.228], [1.109, 2.298, 9.975], [0.911, 9.254, 12.44], [5.701, 1.542, 8.002], [4.227, 1.793, 10.236], [2.526, 8.676, 9.229], [9.777, 0.232, 5.614], [2.37, 8.062, 10.723], [1.121, 2.605, 8.391], [1.447, 0.222, 12.85], [4.651, 5.591, 5.075], [5.046, 5.304, 8.229], [5.757, 1.38, 6.39], [10.421, 9.766, 9.33], [10.267, 6.33, 7.43], [5.282, 1.698, 16.238], [6.161, 8.542, 7.732], [0.676, 4.146, 8.235], [6.807, 8.73, 12.803], [8.3, 8.687, 6.063], [2.06, 7.514, 8.215], [2.782, 2.344, 5.999], [5.319, 0.443, 12.258], [6.246, 7.569, 5.289], [6.214, 5.723, 7.197], [10.33, 8.398, 10.156], [0.363, 6.592, 11.765], [9.424, 5.899, 11.313], [2.756, 3.814, 5.311], [6.211, 10.37, 5.915], [6.741, 2.206, 10.365], [10.495, 1.789, 7.55], [9.468, 9.701, 8.069], [2.093, 6.323, 5.906], [4.251, 1.66, 5.776], [6.238, 8.331, 10.381], [9.853, 0.421, 10.25], [7.863, 0.692, 12.288], [6.706, 8.83, 6.235], [8.045, 3.649, 5.931], [6.638, 10.317, 12.902], [4.229, 2.91, 12.641], [3.29, 5.213, 5.893], [8.25, 7.018, 11.404], [0.443, 1.403, 12.409], [4.814, 6.617, 9.119], [4.161, 1.51, 11.849], [5.391, 3.988, 9.115], [7.766, 2.733, 15.742], [9.23, 4.82, 12.443], [1.117, 7.121, 6.944], [7.709, 2.192, 11.64], [1.428, 1.684, 5.35], [7.371, 4.934, 5.103], [9.78, 4.975, 8.196], [10.422, 1.748, 10.927], [6.162, 5.963, 5.592], [6.855, 2.518, 5.954], [9.676, 9.382, 6.498], [8.59, 4.231, 7.371], [10.389, 1.69, 5.918], [5.354, 8.153, 9.062], [3.717, 4.89, 7.423], [0.492, 8.458, 6.253], [6.751, 7.51, 11.701], [9.397, 5.337, 9.748], [5.476, 2.378, 9.374], [0.876, 8.041, 11.351], [4.137, 9.327, 24.743], [4.138, 4.59, 19.423], [9.356, 5.943, 18.939], [6.032, 4.817, 14.891], [2.388, 2.926, 24.313], [2.389, 8.175, 24.311], [0.742, 4.486, 19.354], [7.64, 6.886, 24.68], [4.139, 0.503, 21.07], [4.138, 5.511, 23.212], [5.889, 8.174, 24.312], [0.69, 3.05, 20.822], [0.612, 9.92, 17.192], [4.374, 4.598, 17.273], [7.68, 5.792, 21.038], [0.642, 0.261, 23.212], [9.487, 8.617, 19.115], [4.143, 3.092, 20.923], [0.636, 4.077, 24.736], [5.887, 9.641, 22.923], [2.423, 1.945, 20.611], [5.851, 2.023, 20.624], [5.907, 7.282, 20.62], [0.671, 9.772, 19.381], [7.63, 4.545, 19.429], [7.7, 8.307, 20.815], [0.639, 6.887, 24.679], [4.14, 1.637, 24.685], [2.389, 4.39, 22.921], [7.823, 9.737, 19.312], [4.058, 9.7, 19.489], [9.391, 9.645, 22.919], [2.391, 1.664, 22.731], [9.392, 6.916, 22.725], [9.388, 2.924, 24.306], [0.639, 9.328, 24.737], [9.401, 2.0, 20.588], [7.636, 4.075, 24.732], [5.885, 1.662, 22.725], [7.64, 1.635, 24.676], [9.44, 7.197, 20.622], [2.38, 7.172, 20.626], [5.888, 6.913, 22.728], [8.224, 7.919, 16.919], [5.887, 2.925, 24.306], [9.388, 4.394, 22.918], [9.394, 1.665, 22.723], [0.638, 5.51, 23.211], [2.391, 6.912, 22.728], [7.639, 0.259, 23.21], [0.762, 0.519, 21.033], [4.139, 4.078, 24.739], [0.567, 5.758, 21.014], [7.638, 5.51, 23.211], [4.139, 0.26, 23.217], [7.454, 5.124, 17.351], [5.935, 3.441, 19.151], [5.809, 5.988, 19.121], [4.148, 5.799, 21.093], [7.449, 0.515, 20.857], [2.391, 9.639, 22.919], [9.39, 8.177, 24.308], [0.685, 4.392, 17.226], [4.138, 6.885, 24.683], [0.639, 1.636, 24.683], [5.886, 4.392, 22.917], [2.478, 3.317, 19.054], [7.639, 9.326, 24.736], [7.631, 3.043, 20.918], [10.516, 3.063, 14.841], [4.959, 1.121, 18.78], [2.397, 5.81, 19.176], [3.752, 10.076, 16.965], [7.174, 1.12, 15.942], [10.222, 8.517, 14.905], [0.656, 8.312, 20.896], [2.303, 4.681, 14.926], [7.26, 0.466, 17.565], [2.486, 2.149, 16.404], [5.793, 6.295, 12.14], [8.977, 0.451, 15.514], [9.26, 6.548, 16.991], [5.793, 5.447, 16.58], [8.692, 4.085, 14.207], [5.426, 7.077, 16.416], [3.867, 1.232, 17.289], [2.454, 0.68, 18.962], [5.498, 4.458, 12.887], [10.535, 10.025, 15.552], [7.194, 3.154, 12.863], [10.853, 7.115, 17.07], [9.158, 5.667, 15.414], [5.897, 8.938, 19.156], [9.372, 3.453, 19.145], [9.469, 0.603, 19.174], [1.392, 0.247, 14.495], [2.4, 8.62, 19.127], [9.138, 2.679, 11.077], [6.567, 0.118, 14.536], [1.391, 3.588, 15.821], [4.137, 8.292, 20.926]]}, "run_times": ["melt and quench of 2 cells with the learned potential PET-MAD, 64 runs (173 atoms): 3,303 to 6,552 s each on 4 vCPUs (AMD EPYC).", "r²SCAN relaxation, 128 runs (173 atoms): 122 to 1,024 s each on 16 vCPUs (AMD EPYC, Intel Xeon).", "HSE06 single point, 3 runs (173 atoms): 577 to 1,211 s each on 16 vCPUs (AMD EPYC, Intel Xeon)."]}